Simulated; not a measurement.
{"formula": "MgZr3Ti2", "space_group": "P4/mmm", "property": "optical response and colour of a metal", "method": {"name": "r²SCAN", "program": "dft", "known_error": "In our tests on 21 metals, its reflectance near 633 nm missed the measured one by 4 percentage points in the median, but by 19 to 28 in copper, TiN and AuAl₂, and in an earlier test by 38 in VN."}, "notes": ["The spectrum is that of independent particles, without local fields or spin–orbit coupling. The free electrons' damping isn't calculated, but taken as 0.1 eV. The transitions between bands are smeared by 0.1 eV, and their lifetimes, which would smooth peaks and dips, are left out.", "A reflectance is a flat surface's at normal incidence, and the colour is that of its mirror reflection in daylight. They and ε are means over polarisations. The film is free-standing and has that mean ε, and the sunlight is AM1.5G. The sphere is far smaller than the wavelength, and a value for a range is a mean over photon energy.", "The lowest plasmon is taken as the first energy at which ε₁ rises through zero with an ε₂ under 2, or under 5 if that zero is sharp. The strongest peak of energy loss can lie far higher. Over 8 eV ε₁ often grazes zero, so the plasmon can be many eV wide, and another zero could have counted. Its energy hasn't been tested against measurement."], "structure": {"cell": {"a": 3.052, "c": 13.697}, "sites": [["Mg", "1a", 0, 0, 0], ["Zr", "1d", 0.5, 0.5, 0.5], ["Zr", "2h", 0.5, 0.5, 0.1897], ["Ti", "2g", 0, 0, 0.3404]], "relaxed_in": "r²SCAN", "starting_structure": "a calculated one from the Alexandria database"}, "values": {"unscreened_plasma_energy_of_free_electrons_eV": 3.65, "least_unscreened_plasma_energy_over_polarisations_eV": 2.74, "polarisation_of_plasmon_and_onset": "across c", "lowest_plasmon_eV": 16.07, "interband_onset_eV": null, "reflectance_percent": {"450 nm": 61, "550 nm": 61, "633 nm": 61, "650 nm": 61}, "permittivity_at_633_nm": {"ε1": -5.1, "ε2": 25}, "interband_ε2": {"0.5 eV": 63, "0.75 eV": 52, "1 eV": 42, "1.25 eV": 39, "1.5 eV": 34, "2 eV": 24, "3 eV": 13, "5 eV": 7.0}, "plasmonic_quality_−ε1/ε2_at_633_nm": 0.2, "colour_CIELAB": {"L*": 82, "a*": 0, "b*": 1, "C*": 1}, "sunlight_absorbed_by_an_opaque_piece_percent": 37, "daylight_through_a_10_nm_film_percent": 19, "width_of_hyperbolic_range_eV": 0.0, "absorption_of_a_small_sphere_in_water_um2_per_um3": {"400 to 700 nm": 15, "700 to 1350 nm": 3.9}, "mean_interband_ε2_from_800_to_2500_nm": 45}, "ground_state": {"method": "r²SCAN", "program": "dft", "energy_above_hull_meV_per_atom": 48, "magnetic_order": "none"}, "notes_on_the_results": {"notes": ["The free electrons' plasma energy is 3.65 eV (4.0 across c and 2.7 along c). The plasmon is given for light polarised across c, where the crystal conducts best. That polarisation's ε₁ first rises through zero at 0.97 eV, but with an ε₂ of 37 that is too damped to count as a plasmon. The lowest zero that is sharp, or has little loss, is the plasmon at 16.07 eV.", "For light polarised across c, the ε₂ of the transitions between bands is already over 1 at 0.3 eV, the lowest energy that is looked at, so no onset is given. A clear window, in which it stays under 1 just above the plasmon, is looked for only where the plasmon lies under 5 eV.", "The absorption of a small sphere of it in water has no strong, clear peak between 0.5 and 5 eV, but rises to 74 μm² per μm³ by 5 eV. The sphere's plasmon needs ε₁ near −3.5 and a small ε₂.", "From 0.97 eV to 1.56 eV, ε₁ is negative for one polarisation and positive for another, and that is the widest of several such stretches. But to count as hyperbolic it has to be larger in size than ε₂ in both, and no such range is 0.05 eV wide. Within that stretch it comes nearest at 1.10 eV, where ε is 4.6 + 39i across c and −6.0 + 52i along c."]}, "run_times": {"this_property": ["r²SCAN single point with independent-particle optics (6 atoms, 484 k-points, 242-point k-mesh for the optics, 99 bands, k·p interpolation between the k-points): 53 s on 4 vCPUs (AMD EPYC)."]}}